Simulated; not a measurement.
{"formula": "Ti2PdC", "space_group": "R-3m", "property": "plasma frequency and Fermi velocity", "method": {"name": "r²SCAN", "program": "The DFT code and BoltzTraP2 26.3.1", "known_error": "In our tests on 28 metals, its plasma frequencies missed the measured ones by 13% in the median and were mostly too high, most of all in the magnets Fe and FeSn, at 1.7 and 2.6 times the measured."}, "notes": ["BoltzTraP2 interpolated the bands from 438 irreducible k-points. The sums over the Fermi surface are at 300 K, without spin–orbit coupling. The plasma frequency is Drude's, unscreened. All electrons are taken to have one mean free path λ, which isn't calculated. Correlations that make electrons heavier are left out."], "structure": {"cell": {"a": 3.004, "c": 20.131}, "sites": [["Ti", "6c", 0, 0, 0.226], ["Pd", "3a", 0, 0, 0], ["C", "3b", 0, 0, 0.5]], "relaxed_in": "r²SCAN", "starting_structure": "a calculated one from the Alexandria database"}, "values": {"plasma_frequency_eV": 3.81, "rms_fermi_velocity_1e5_m_per_s": 3.28, "resistivity_times_mean_free_path_1e-16_ohm_m2": 11.7, "lowest_plasma_frequency_eV": 2.91, "highest_plasma_frequency_eV": 4.18, "resistivity_times_mean_free_path_along_best_axis_1e-16_ohm_m2": 9.77, "resistivity_times_mean_free_path_along_worst_axis_1e-16_ohm_m2": 19.5}, "ground_state": {"method": "r²SCAN", "program": "dft", "energy_above_hull_meV_per_atom": 40, "magnetic_order": "none"}, "notes_on_the_results": {"notes": ["The plasma frequency is 4.18 eV in the ab plane and 2.91 along c, with a root mean square of 3.81. On their own k-mesh, these sums have 0.68 states per eV and atom at the Fermi level.", "The resistivity times λ is 9.77 × 10⁻¹⁶ Ω m² in the ab plane and 19.5 along c, with a harmonic mean of 11.7."]}, "run_times": {"this_property": ["r²SCAN single point with band energies, 3 runs (4 atoms, 1,024 k-points): from 15 s (bands at 144 k-points) to 19 s (bands at 438 k-points) on 4 vCPUs (Intel Xeon), summing to 50 s.", "BoltzTraP2, band interpolation and Boltzmann transport, 2 runs (4 atoms): 4 s (3 bands, 144 irreducible k-points) and 5 s (4 bands, 438 irreducible k-points) on 4 vCPUs (Intel Xeon).", "Together these used 3.9 vCPU-minutes."]}}